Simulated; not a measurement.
{"formula": "KOsF6", "space_group": "R-3", "property": "orbital make-up of the electronic states", "method": {"name": "r²SCAN, with Löwdin's projections of the states", "program": "our DFT code", "known_error": "In our tests on 61 crystals, our DFT code and VASP agreed within 0.05 eV on a centre and 1 point on a share nine times in ten, but another choice of orbitals often changes a share by 10 to 60% of itself, and typically moves a centre by 0.1 eV, or by 0.3 for an early metal's d and 0.7 for a metal's p."}, "notes": ["Our DFT code projects the states on free atoms' orbitals, made orthogonal by Löwdin's method, and our own script averages over energy, so counts and shares are approximate.", "A shell's centre is the mean energy of the middle 80% of its filled states, over all its element's atoms, and its marks are the means around their 10% and 90% points. Its count includes its share of the bonds, so a formally empty shell has one too.", "What a shell has below the lowest energy that is counted, as in the 2s bands of N, O and F, is left out, so its count can be short.", "Energies are from the valence-band top, and states are counted down to −12 eV, or −17 for K 3p. A shell may have gaps between its marks, so its centre is a mean and needn't be a level. Weight in a distant band can pull a mark far out, and the centre too.", "The shares of the highest filled and the lowest empty state are means over any states that are degenerate with them. Those within 0.3 eV can differ, since a flatter band nearby can outweigh that state.", "The rest of the states lies in shells that aren't named, such as most elements' outer s, or in no orbital, as between the atoms. Most metals' empty p shells aren't projected on, so their neighbours' counts and shares take in part of that weight.", "These states are calculated without spin–orbit coupling, which would split Os 5d.", "The remaining notes are on the crystal's structure and ground state.", "With spin–orbit coupling a gap in r²SCAN is usually too narrow, so it needn't be nearer the real one than the gap without.", "The magnetic orders were compared without spin–orbit coupling, which is strong on Os, and can change which is lowest.", "r²SCAN can choose the wrong magnetic order, or give one to a crystal that really has none."], "caution": "The crystal's structure or ground state is in some doubt; see the notes after the results.", "values": {"filled_shells": {"K 3p": {"electrons_per_atom": 6.0, "centre_eV": -11.0, "lower_mark_eV": -11.1, "upper_mark_eV": -10.9}, "Os 5d": {"electrons_per_atom": 5.0, "centre_eV": -4.27, "lower_mark_eV": -6.7, "upper_mark_eV": 0.0}, "F 2p": {"electrons_per_atom": 5.5, "centre_eV": -3.86, "lower_mark_eV": -6.3, "upper_mark_eV": -2.3}}, "shares_within_0.3_eV_of_the_valence_band_top_percent": {"Os 5d": 53, "F 2p": 45, "the rest": 2}, "shares_within_0.3_eV_of_the_conduction_band_bottom_percent": {"Os 5d": 70, "F 2p": 28, "the rest": 2}, "shares_of_the_highest_filled_state_percent": {"Os 5d": 53, "F 2p": 46, "the rest": 2}, "shares_of_the_lowest_empty_state_percent": {"Os 5d": 70, "F 2p": 28, "the rest": 2}}, "structure": {"cell": {"a": 7.423, "c": 7.359}, "sites": [["K", "3a", 0, 0, 0], ["Os", "3b", 0, 0, 0.5], ["F", "18f", 0.0627, 0.2284, 0.6529]], "relaxed_in": "r²SCAN", "starting_structure": "a measured one from the Crystallography Open Database"}, "ground_state": {"method": "r²SCAN", "program": "our DFT code", "energy_above_hull_meV_per_atom": 0, "magnetic_order": "antiferromagnetic"}, "notes_on_the_results": {"notes": ["The highest energy at which K 3p holds most of the states is −10.94 eV, and the next band begins 4.00 eV above that.", "The remaining notes are on the crystal's structure and ground state.", "Without a U, the gap in r²SCAN of a compound with moments on an open d shell can be several times too narrow."]}, "run_times": {"this_property": ["Our DFT code, r²SCAN single point with density of states (16 atoms, 5×5×5 k-mesh, 10×10×10 k-mesh for the density of states, spin-polarised): 23 s on 16 vCPUs (AMD EPYC)."]}}